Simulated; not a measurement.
{"formula": "Y2Pt2Si", "space_group": "C2/c", "property": "relaxed structure and formation energy", "method": {"name": "r²SCAN", "program": "our DFT code", "known_error": "On alloys and other crystals with few anions or none in our tests, it missed measured formation enthalpies by 0.05 eV per atom and volumes by 1.5% on average. Its competing phases and elements may have used any of our builds. Put on one zero, their energies agreed within 0.13 meV per atom in nine of ten, but about one magnetic run in fifty ended in another state."}, "notes": ["A learned potential took the relaxation's first steps, and DFT finished it. No distortion of lower symmetry was looked for, except any that an order of spins or orbitals brings, so the crystal may be unstable against one.", "The values with spin–orbit coupling rest on a further run, with no atom moved. All the others leave it out. In our tests on six compounds, our DFT code and VASP differed by 0.01 eV per atom on average in the coupling's effect on the formation energy.", "The hull is built from a list of measured and predicted phases of these elements, in the same method. Most of those were relaxed by a learned potential and then loosely by DFT, which in a few left the potential's cell as it was.", "In our tests the cohesive energies of 22 transition metals missed by 0.4 eV per atom on average, and a compound carries its elements' errors in proportion.", "The states at the Fermi level are averaged over about 0.1 eV.", "The formation energy is relative to hcp Y (ferromagnetic in r²SCAN, unlike the real metal; the moments lower that metal by about 40 meV per Y atom), fcc Pt and diamond Si.", "Our list of phases has no other structure of this formula, so none was compared."], "structure": {"cell": {"a": 9.613, "b": 5.535, "c": 7.733, "beta": 103.78}, "sites": [["Y", "8f", 0.1514, 0.1277, 0.154], ["Pt", "8f", 0.1279, 0.3767, 0.4945], ["Si", "4e", 0, 0.6544, 0.25]], "relaxed_in": "r²SCAN", "before_relaxation": {"source": "a calculated one from the Alexandria database", "space_group": "C2/c", "cell": {"a": 9.672, "b": 5.646, "c": 7.654, "beta": 105.06}, "sites": [["Y", "8f", 0.1529, 0.1233, 0.1533], ["Pt", "8f", 0.1266, 0.3783, 0.4913], ["Si", "4e", 0, 0.6695, 0.25]]}}, "values": {"formation_energy_eV_per_atom": -1.214, "energy_above_hull_meV_per_atom": 102, "cohesive_energy_eV_per_atom": 6.07, "band_gap_eV": 0.0, "states_at_fermi_level_per_eV_per_atom": 0.53, "unenhanced_sommerfeld_coefficient_mJ_per_K2_per_mol_of_atoms": 1.26, "density_g_per_cm3": 9.91, "volume_Å3_per_atom": 19.98, "magnetic_order": "none", "formation_energy_with_spin_orbit_eV_per_atom": -1.201, "band_gap_with_spin_orbit_eV": 0.0, "states_at_fermi_level_with_spin_orbit_per_eV_per_atom": 0.53, "dimensions_of_bonding": 3, "is_polar": false, "nearest_neighbours_Å": {"Pt–Si": 2.52, "Y–Pt": 2.99}, "neighbours": {"Y": "6 Pt at 2.99 to 3.04 Å, 4 Si at 3.17 to 3.42 Å and 5 Y at 3.48 to 3.64 Å", "Pt": "2 Si at 2.52 and 2.57 Å, 2 Pt at 2.72 and 2.83 Å and 6 Y at 2.99 to 3.04 Å", "Si": "4 Pt (2 at 2.52 and 2 at 2.57 Å) and 8 Y at 3.17 to 3.42 Å [icosahedron]"}, "lowest_mixture_of_other_formulas": [{"formula": "YPtSi", "space_group": "Pmmn", "share_of_atoms": 0.6, "formation_energy_eV_per_atom": -1.292, "structure_is_by_analogy": true}, {"formula": "YPt", "space_group": "Pnma", "share_of_atoms": 0.4, "formation_energy_eV_per_atom": -1.351, "structure_is_from": "the Materials Project"}], "energy_above_that_mixture_meV_per_atom": 102}, "notes_on_the_results": {"notes": ["No lower state came from starting with parallel or opposed spins."]}, "run_times": {"relaxation_and_ground_state": ["The learned potential PET-MAD, first guess at the structure, which DFT may not use (10 atoms): 12 s on 4 vCPUs (AMD EPYC).", "Our DFT code, r²SCAN single point, 2 runs (10 atoms): 12 s (192 k-points, light settings) and 17 s (48 k-points, spin-polarised) on 4 vCPUs (Intel Xeon).", "Our DFT code, r²SCAN single point, 9 runs: from 7 s (10 atoms, 192 k-points, spin-polarised, light settings) to 30 s (20 atoms, 96 k-points, spin-polarised, light settings) on 16 vCPUs, summing to 2.1 min.", "Our DFT code, r²SCAN relaxation (10 atoms, 196 k-points, 7 steps): 11 s on 16 vCPUs (AMD EPYC).", "Our DFT code, r²SCAN single point with band energies (10 atoms, 240 k-points, bands at 320 k-points): 9 s on 16 vCPUs (AMD EPYC).", "Our DFT code, r²SCAN single point with density of states (10 atoms, 108 k-points, 864-point k-mesh for the density of states): 10 s on 16 vCPUs (Intel Xeon).", "Our DFT code, r²SCAN+SOC single point with density of states (10 atoms, 108 k-points, 864-point k-mesh for the density of states): 63 s on 16 vCPUs (Intel Xeon).", "Together these used 62 vCPU-minutes."]}}